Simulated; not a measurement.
{"formula": "Tb2PtAl6Si4", "space_group": "R-3m", "property": "electric field gradients and quadrupole couplings", "method": {"name": "r²SCAN", "program": "our DFT code", "known_error": "In our tests on 74 crystals, 83 quadrupole couplings of various elements lay typically 10% from the measured ones, and within 25% four times in five, though small ones can be far off."}, "notes": ["Spin–orbit coupling is left out, which can move the gradients at and beside Pt. In our tests it moved some heavy elements' by next to nothing, and Bi's in Bi₂Se₃ by over half.", "In our tests on five metals of lanthanides with 4f in the core, each relaxed in both codes, our DFT code's and VASP's gradients at atoms other than the lanthanide and Pt differed by up to a quarter, and small ones and their asymmetries by more.", "The remaining notes are on the crystal's structure and ground state.", "Tb is calculated as trivalent, with its 4f electrons held in the core, so their moment and levels are left out. Its PAW file is pslibrary's, regenerated with an added f projector that was set by agreement with VASP.", "The ground state's values with spin–orbit coupling are our DFT code's without it, plus the changes that VASP finds in r²SCAN, since our DFT code can't add it with our PAW files that hold 4f electrons in the core."], "caution": "Some of these results are doubtful; see the notes after them.", "structure": {"cell": {"a": 4.15, "c": 50.931}, "sites": [["Tb", "6c", 0, 0, 0.4336], ["Pt", "3a", 0, 0, 0], ["Al", "6c", 0, 0, 0.0496], ["Al", "6c", 0, 0, 0.1848], ["Al", "6c", 0, 0, 0.3183], ["Si", "6c", 0, 0, 0.1352], ["Si", "6c", 0, 0, 0.2665]], "relaxed_in": "r²SCAN", "starting_structure": "a measured one from the Crystallography Open Database"}, "values": {"sites": null}, "ground_state": {"method": "r²SCAN", "program": "our DFT code", "energy_above_hull_meV_per_atom": 0, "magnetic_order_without_4f_moments": "none"}, "notes_on_the_results": {"notes": ["The gradients are for atoms at rest. Vzz is the tensor's principal value of largest size, in 10²¹ V/m², and η its asymmetry. A site's number counts its element's sites in the structure's order. None is given as a value, since a gradient at Pt didn't settle.", "The gradient at Pt didn't settle, since its Vzz of about −0.69 changes by 0.23 on a coarser mesh of k-points.", "Vzz at other sites: Tb +0.70, Al1 −2.09, Al2 −0.19, Al3 +2.53, Si1 −0.49, Si2 −0.94. Vzz at Tb is unsure, since the 4f electrons are frozen as a round shell, which leaves out their own gradient.", "At another element's site that isn't called unsure, a coarser mesh of k-points may change the gradient by up to a quarter, or by 0.04 × 10²¹ V/m² where it is small."]}, "run_times": {"this_property": ["Our DFT code, r²SCAN single point with electric field gradients (13 atoms, 675 k-points, 800 eV cutoff): 14 s on 16 vCPUs (AMD EPYC).", "Our DFT code, r²SCAN single point with electric field gradients (13 atoms, 361 k-points, 800 eV cutoff): 33 s on 4 vCPUs (AMD EPYC).", "Together these used 5.9 vCPU-minutes."]}}